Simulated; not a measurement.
{"formula": "BiPO4", "space_group": "P2_1/m", "property": "point defect", "of": {"defect": "N on O's site", "site": ["O", "2e", 0.7639, 0.25, 0.324]}, "method": {"name": "HSE06 supercell at one k-point, with the atoms held where r²SCAN left them after a search in PBEsol, and corrected for its size", "program": "VASP 6.6.1, with our DFT code for the band gap and the permittivities, and pydefect 0.10.1 for the correction"}, "notes": ["Each charge's spin was chosen at a k-point that splits degenerate levels, and in PBEsol unless another came close there, so a higher one may be the true one. Only the nearest neighbours are listed, so longer bonds may be left out.", "In such a compound of Bi, HSE06's gap may be too wide as well as too narrow, and the levels' depths err with it.", "The remaining notes are on the crystal's structure and ground state.", "With spin–orbit coupling a gap in r²SCAN is usually too narrow, so it needn't be nearer the real one than the gap without."], "caution": "The crystal's structure or ground state is in some doubt; see the notes after the results.", "values": {"host_band_gap_eV": 5.29, "stable_charges": [1, 0, -1], "transition_levels": [{"charges": "+1/0", "above_valence_band_eV": 0.8, "below_conduction_band_eV": 4.48}, {"charges": "0/-1", "above_valence_band_eV": 1.7, "below_conduction_band_eV": 3.58}]}, "structure": {"cell": {"a": 4.729, "b": 7.105, "c": 4.883, "beta": 96.7}, "sites": [["Bi", "2e", 0.1627, 0.25, 0.1398], ["P", "2e", 0.6933, 0.25, 0.6259], ["O", "2e", 0.3675, 0.25, 0.605], ["O", "2e", 0.7639, 0.25, 0.324], ["O", "4f", 0.1741, 0.5801, 0.2094]], "relaxed_in": "r²SCAN", "starting_structure": "a calculated one from the Materials Project"}, "ground_state": {"method": "r²SCAN", "program": "our DFT code", "energy_above_hull_meV_per_atom": 0, "magnetic_order": "none"}, "notes_on_the_results": {"notes": ["Charges from +3 to −1 were calculated, in a supercell of 48 atoms whose images lie 9.5 Å apart. There, at one mean-value k-point, away from Γ, VASP relaxed 18 defect structures with PBEsol, and then, with r²SCAN, the best at each charge that the defect held. A relaxation stops, often at its first step in the second functional, once it is predicted to gain under 4 meV more in the first or 8 meV in the second, and that gain is counted. One that runs out of steps may have up to 50 meV left. The size correction (after Kumagai and Oba) uses a static permittivity of 9 to 33 by axis. Of three sites it is on the one that is lowest at a charge of −1, by 0.13 and 0.29 eV in PBEsol. Its other charges were started only there, and on another site its levels may differ.", "VASP then ran HSE06 on three of the defect's structures and on the perfect cell, with the atoms held. Those are the states that were stable in r²SCAN or might become so, and the hybrid hasn't tested any other charge. The valence-band top is the perfect cell's highest level, moved by r²SCAN's step from its k-point to the true top, and the gap of 5.3 eV is HSE06's by our DFT code. These values leave out spin–orbit coupling, which narrows the ground state's gap by 0.65 eV.", "As the Fermi level rises through the gap, the defect's charge goes from +1 to 0, then −1. (+1/0) lies 0.80 eV above the valence-band top and 4.48 eV below the conduction-band bottom. (0/−1) lies 1.70 eV above the valence-band top and 3.58 eV below the conduction-band bottom.", "Counting from the valence-band top, the study from r²SCAN's energies, in the same gap, has (+1/0) at 0.82 eV; (0/−1) at 1.68 eV.", "At a charge of −1, it has 1 P at 1.58 Å and 1 Bi at 2.17 Å, where O had 1 P at 1.55 Å and 1 Bi at 2.18 Å. At a charge of 0, with one unpaired electron and 76% of the atoms' spin on one N, it has 1 P at 1.65 Å and 1 Bi at 2.25 Å, where O had 1 P at 1.55 Å and 1 Bi at 2.18 Å. At a charge of +1, with two unpaired electrons and 77% of the atoms' spin on one N, it has 1 P at 1.69 Å and 1 Bi at 2.39 Å, where O had 1 P at 1.55 Å and 1 Bi at 2.18 Å.", "The remaining notes are on the crystal's structure and ground state.", "The crystal's relaxation moved far from the starting structure.", "Without spin–orbit coupling, a wide gap in r²SCAN of an oxide of Bi is typically within about 10% of the measured edge of absorption."], "on_the_method": {"known_error": "Only two deep acceptors' levels were checked, which were 0.06 and 0.13 eV deeper than measured."}}, "run_times": {"this_property": ["Our DFT code, r²SCAN single point (12 atoms, 60 k-points): 10 s on 4 vCPUs (Intel Xeon).", "Our DFT code, HSE06 single point with band energies (12 atoms, 45 k-points, bands at 8 k-points): 61 s on 16 vCPUs (AMD EPYC).", "Our DFT code, r²SCAN single point with band energies (12 atoms, 108 k-points, bands at 4 k-points): 9 s on 4 vCPUs (AMD EPYC).", "Our DFT code, r²SCAN DFPT Γ-point phonons, permittivity and Born charges with their ground state (12 atoms, 60 k-points, further k-points of its own for the field's response): 26 s on 16 vCPUs (AMD EPYC).", "pydefect, finite-size charge corrections, 21 runs: 2 to 3 s each on 4 vCPUs (AMD EPYC), summing to 45 s.", "Its runs, timed or not, include those on the perfect crystal, and the semilocal search for the defect's structures."]}}